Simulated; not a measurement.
{"formula": "AuSbO4", "space_group": "Cmmm", "property": "Mössbauer parameters", "of": {"nucleus": "121Sb"}, "method": {"name": "r²SCAN+rVV10", "program": "dft", "known_error": "In our tests its isomer shifts missed 16 measured ones by 0.5 mm/s on average, and its quadrupole couplings missed 83 measured ones of various elements, three of them Sb's, by 10% in the median."}, "notes": ["The parameters are for atoms at rest. Velocities are for the γ ray of 37.13 keV. The coupling is eQVzz, for the ground level's tabulated quadrupole moment Q of −543 mb (Stone, IAEA, INDC(NDS)-0833, 2021).", "The isomer shift is against InSb, from the density at the nucleus by a straight line that is fitted to the measured shifts of 16 sites. In our tests that line put InSb itself at +0.47 mm/s, and not at zero. How well it ranks similar crystals hasn't been tested.", "Spin–orbit coupling is left out, which can move the gradients at and beside Au and Sb. In our tests it moved some heavy elements' by next to nothing, and Bi's in Bi₂Se₃ by over half.", "Where the asymmetry is near 1, the signs and Vzz's axis say little.", "The remaining notes are on the crystal's structure and ground state.", "In our tests on compounds of Rh, Ir, Pd, Pt or Au with oxygen or a halogen, the gap in r²SCAN+rVV10 was typically 30 to 50% narrower than HSE06's, which may itself be too wide."], "values": {"sites": {"Sb": {"isomer_shift_mm_per_s": 7.46, "quadrupole_coupling_mm_per_s": 7.12, "Vzz_1e21_V_per_m2": 16.2, "asymmetry": 0.99}}}, "structure": {"cell": {"a": 6.634, "b": 8.205, "c": 3.031}, "sites": [["Au", "2a", 0, 0, 0], ["Sb", "2c", 0.5, 0, 0.5], ["O", "4h", 0.1934, 0, 0.5], ["O", "4i", 0, 0.3442, 0]], "relaxed_in": "r²SCAN+rVV10", "starting_structure": "a calculated one from the Alexandria database"}, "ground_state": {"method": "r²SCAN+rVV10", "program": "dft", "energy_above_hull_meV_per_atom": 65, "magnetic_order": "none"}, "notes_on_the_results": {"notes": ["At Sb the asymmetry is so near 1 that the quadrupole coupling and Vzz have no sign.", "By Löwdin's projections, Sb's valence shell holds 1.01 s and 1.74 p electrons, of which the p orbital along the axis of Vzz holds 0.58 electrons, and the two across it 0.58 each on average. These counts move charge from anions to cations, so they compare only between sites with like neighbours, and to about 0.03 electron. In our tests an imbalance of under 0.2 electron followed the gradient poorly. In a few test crystals an s electron was worth about −19 mm/s of shift, and a p electron +1."]}, "run_times": {"this_property": ["r²SCAN+rVV10 single point with electric field gradients (6 atoms, 432 k-points): 9 s on 4 vCPUs (AMD EPYC).", "r²SCAN+rVV10 single point (6 atoms, 432 k-points): 10 s on 4 vCPUs (AMD EPYC).", "Together these used 76 vCPU-seconds."]}}